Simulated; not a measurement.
{"formula": "Ba2SrSnN", "space_group": "P4/mmm", "property": "magnetic ground state among collinear orders", "method": {"name": "r²SCAN+rVV10", "program": "dft", "known_error": "On metals with no moment on V to Ni or in an f shell in our tests, it told rightly whether a magnet has a net moment or is an antiferromagnet in 4 of 7, gave moments to 7 of 18 that have no magnetic order, and made weak magnets' moments several times too large. Its competing phases and elements may have used any of our builds. Put on one zero, their energies agreed within 0.13 meV per atom in nine of ten, but about one magnetic run in fifty ended in another state."}, "notes": ["The moments are spins alone, and a site's is that within a sphere whose radius is about 0.4 of its atom's shortest bond.", "The values with spin–orbit coupling rest on a further run, with no atom moved and the spins started along c. All the others leave it out."], "caution": "Some of these results are doubtful; see the notes after them.", "structure": {"cell": {"a": 5.472, "c": 5.283}, "sites": [["Ba", "2e", 0, 0.5, 0.5], ["Sr", "1a", 0, 0, 0], ["Sn", "1c", 0.5, 0.5, 0], ["N", "1b", 0, 0, 0.5]], "relaxed_in": "r²SCAN+rVV10", "starting_structure": "a calculated one from the Alexandria database"}, "values": {"magnetic_order": "ferromagnetic", "kind_of_order_is_decided_in_this_method": false, "net_moment_μB_per_formula_unit": 0.82, "magnetisation_T": 0.06, "site_moments_μB": {"Ba": 0.03, "Sn": 0.24, "N": 0.31}, "spin_polarisation_at_fermi_level_percent": -61, "with_spin_orbit": {"sizes_of_spin_moments_μB": {"Sn": 0.2, "N": 0.3}, "net_spin_moment_μB_per_formula_unit": 0.72}, "without_it_on_the_same_k_points": {"sizes_of_spin_moments_μB": {"Sn": 0.21, "N": 0.31}, "net_spin_moment_μB_per_formula_unit": 0.75}, "list_of_orders": [{"order": "parallel spins", "energy_meV_per_magnetic_atom": 0}, {"order": "N opposed to Sn (spins opposed in all of the N–Sn pairs at 4.68 Å, none of the Sn–Sn pairs at 5.26 Å, none of the N–N pairs at 5.26 Å and none of the Sn–Sn pairs at 5.48 Å)", "energy_meV_per_magnetic_atom": 0.0}, {"order": "spins opposed in all of the N–N pairs at 5.26 Å (no moment on Sn)", "energy_meV_per_magnetic_atom": 6.7}]}, "ground_state": {"method": "r²SCAN+rVV10", "program": "dft", "energy_above_hull_meV_per_atom": 60}, "notes_on_the_results": {"notes": ["By their coarse meshes of k-points, the list's energies can be several meV off.", "The polarisation is averaged over about 0.1 eV, and is negative since it favours the minority spin.", "The magnetic order is undecided, since the lowest states are too close to rank with confidence. One of them has a net moment of 0.2 μB per formula unit, and the values are for another. DFT often gives a metal weak moments that the real one lacks, so this one's may not be real.", "This is the lowest state found from nine collinear starts. The list's distances and energies, per Sn or N atom, are from rougher runs with fewer k-points, on the structure to which parallel spins first relaxed. With the two compared states relaxed and with the full k-points, the best other state lies 0.3 meV per Sn or N atom higher. The list leaves out further states, from +8.7 up.", "Parallel spins gain 6.1 meV per Sn or N atom by a distortion that changes the crystal's symmetry, to which an opposed order led, and the comparison allows for that.", "A distortion to a lower symmetry strains the crystal by up to 2.4%, which is averaged out in the structure that is given."]}}